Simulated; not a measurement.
{"formula": "Sr4CaY3Te8", "space_group": "R-3m", "property": "Bader charges", "method": {"name": "r²SCAN+rVV10, with Bader's analysis of the density", "program": "our DFT code", "known_error": "In our tests on over 100 crystals, our DFT code's and VASP's mean charges of an element differed by 0.01 e in the median, and by about 0.3 e at most, in perchlorates, where our DFT code's match a calculation with all the electrons."}, "notes": ["A Bader charge is not an oxidation state: in a salt it's usually smaller, and in an alloy it also counts how the atoms share the space.", "Our own script averages the atoms' charges, and gives any maximum of the density on a bond between two like atoms of a non-metal or metalloid to those atoms.", "Electrons between the atoms, as in an electride, count as an atom's unless the density has a maximum there.", "The values leave out spin–orbit coupling."], "structure": {"cell": {"a": 8.994, "c": 22.394}, "sites": [["Sr", "3a", 0, 0, 0], ["Sr", "9e", 0.5, 0, 0], ["Ca", "3b", 0, 0, 0.5], ["Y", "9d", 0.5, 0, 0.5], ["Te", "6c", 0, 0, 0.244], ["Te", "18h", 0.1653, 0.8347, 0.0891]], "relaxed_in": "r²SCAN+rVV10", "starting_structure": "a calculated one from the Alexandria database"}, "values": {"mean_charges_e": {"Sr": 1.41, "Ca": 1.43, "Y": 1.73, "Te": -1.53}, "mean_basin_volumes_Å3": {"Sr": 20.2, "Ca": 14.6, "Y": 17.6, "Te": 46.9}}, "ground_state": {"method": "r²SCAN+rVV10", "program": "our DFT code", "energy_above_hull_meV_per_atom": 33, "magnetic_order": "none"}, "run_times": {"this_property": ["Our DFT code, r²SCAN+rVV10 single point with Bader charges (16 atoms, 432 k-points): 30 s on 16 vCPUs (AMD EPYC)."]}}